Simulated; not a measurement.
{"material": "amorphous SiO₂/largely crystalline HfO₂ with an oxide layer of 50% Dy and 50% W", "family": "dipole layers between amorphous silica and largely crystalline hafnia", "design": {"dopant": "Dy", "codopant": "W", "share": 50}, "added_cations_1e14_per_cm2": {"Dy": 3.63, "W": 3.63}, "method": "Learned potentials made this structure. NEP89 quenched the two films, and PET-MAD relaxed them, and then, with every mass set to 25 u, melted the middle of the stack at 5000 K, held it at 3200 K for 4.5 ps, cooled it to 1400 K in 9 ps and then to 100 K, and relaxed it. r²SCAN in our DFT code at 500 eV (PAW, Γ point, dipole correction) then relaxed it for up to 12 steps, towards 0.12 eV/Å. Atoms tagged 0 stayed where the potentials put them, and those tagged 2 moved as one body. The undoped stacks' and crystalline oxides' values were calculated beforehand in our DFT code, with the same PAW files. A threshold shift is the vacuum step of a blank, which is the same stack with a layer of HfO₂, less this stack's. The learned potential is poor for open 4f shells, so it melted Y in place of Dy, and only the DFT relaxation tells the two apart. There Dy is trivalent, with its 4f electrons held in the core, so their levels are left out of the gap.", "check_against_measurements": "This method missed its check: for six elements, differences between mean shifts were 0.32 V off, where 0.25 was allowed and predicting no change gives 0.44. That supports a large change's direction, and not its size. The other quantities are unchecked. Measured with Dy alone, in other stacks: about −0.25 V from a 1 nm cap, of which an unknown share reached the interface (Van Elshocht et al., Journal of Vacuum Science and Technology B 27, 209, 2009). No measured shift was compared for W.", "limits": "There is no silicon channel, gate metal or fixed charge, and the layer was put at the interface by hand. The potentials have no explicit long-range electrostatics. PET-MAD's energies favour large dipoles more than r²SCAN's do, so it probably exaggerates differences between layers. The slab's free faces can set its gap. The melt's height is fixed by an assumed volume for each oxide, which the added thickness mostly repeats.", "note": "This is one small glass. Its step scatters from glass to glass by 0.6 to 1.2 V, depending on the layer, so only the mean of many is a prediction. A state's shares are as our DFT code divides it among the atoms, and another division would give other shares.", "caution": "Some of these results are doubtful; see the notes after them.", "zero_of_the_shifts": "The blank only adds HfO₂ to HfO₂, which should shift nothing, yet its vacuum step lies 0.26 ± 0.05 V from that of the stack with no layer, for an unknown cause. So the zero of these shifts is unsure by about that much, and those from the blank were mostly more negative than the measured ones.", "threshold_shift_of_all_cells_V": {"mean": -0.297, "standard_error": 0.073, "cells": 128, "mean_from_the_stack_with_no_layer": -0.032}, "r2SCAN": {"vacuum_step_hafnia_less_silica_eV": -0.956, "slab_gap_eV": 3.625, "highest_filled_state_shares": {"Si": 0.01, "O": 0.95, "Hf": 0.01, "W": 0.0, "Dy": 0.02}, "lowest_empty_state_shares": {"Si": 0.0, "O": 0.39, "Hf": 0.02, "W": 0.55, "Dy": 0.03}, "threshold_shift_V": -1.066, "largest_force_left_eV_per_angstrom": 0.086, "dopants": {"Dy": {"effective_coordination_number": 4.94, "oxygen_bond_angstrom": 2.217, "share_of_its_oxygens_on_Si": 0.43, "share_of_its_oxygens_on_Hf": 0.29}, "W": {"effective_coordination_number": 4.0, "oxygen_bond_angstrom": 1.8, "share_of_its_oxygens_on_Si": 0.24, "share_of_its_oxygens_on_Hf": 0.18}}, "Si_O_Si_bridges": 42, "oxygens_on_one_Si": 11, "O_O_bonds": 0}, "structure_from_the_learned_potentials": {"cell_angstrom": [10.5, 10.5, 30.0], "elements": "Si O Si O Si O Si Si O O O Si O Si O O O Si O O O O Si O Si O O O O Si O O O O O O Si Si Si Si Si O O O O O Si O O O O O O O O O Si O O O Si Si O O O Si O Si O O Si Si O O Hf Hf O O Hf O Hf O O O O Hf Hf O Hf O Hf O O Hf O O O O O Hf O Hf O O O O Hf O O O O Hf O O Hf O O Hf Hf O O Hf O Hf Hf O Hf O O O Hf O O O Hf O O O O O O Hf Hf O W O O O O O W O O W Dy O O Dy O Dy O O W O O O O O Dy O", "tags": "01010000111111011111110110011001001011101000011110000010000101001101001012122112212112211222111221112121111122121111221112221212122122122212122211111111111111111111111111", "positions_angstrom": [[3.743, 9.258, 7.283], [8.943, 2.495, 10.568], [0.996, 9.025, 6.441], [2.408, 3.716, 9.571], [5.669, 6.847, 7.449], [3.729, 0.395, 7.496], [1.188, 6.043, 6.122], [9.689, 3.949, 5.89], [9.972, 8.942, 14.367], [3.439, 7.577, 12.549], [2.531, 4.481, 15.683], [8.728, 1.223, 9.338], [1.464, 8.408, 10.683], [1.592, 4.578, 10.692], [6.398, 7.084, 8.874], [8.502, 6.946, 13.447], [2.741, 10.25, 12.249], [7.521, 6.141, 12.47], [0.122, 4.672, 10.008], [9.116, 0.163, 10.52], [8.049, 4.592, 12.295], [9.106, 1.059, 13.207], [3.985, 4.706, 6.243], [5.939, 6.066, 12.905], [0.383, 6.765, 16.659], [5.349, 4.508, 5.318], [6.988, 3.467, 7.151], [6.638, 2.488, 11.588], [0.74, 1.408, 11.649], [10.188, 5.199, 8.556], [9.614, 4.097, 7.518], [9.622, 10.06, 19.262], [8.946, 6.193, 8.841], [3.477, 3.138, 6.482], [2.241, 6.039, 10.848], [4.702, 2.614, 8.563], [7.636, 3.572, 11.074], [10.004, 7.409, 13.925], [3.899, 3.129, 9.907], [4.295, 1.884, 7.179], [9.632, 1.187, 11.734], [2.595, 9.152, 6.134], [4.532, 5.652, 7.494], [8.241, 4.316, 5.185], [0.747, 9.041, 8.052], [4.644, 4.124, 10.868], [1.936, 7.309, 11.777], [7.632, 6.878, 11.046], [0.716, 7.13, 12.828], [8.18, 1.117, 6.147], [0.695, 7.567, 5.775], [9.844, 1.242, 8.156], [0.072, 10.287, 5.953], [0.232, 5.026, 5.304], [1.92, 0.199, 9.704], [2.716, 5.594, 5.718], [6.854, 4.629, 6.0], [5.634, 1.477, 6.367], [7.288, 1.22, 8.558], [3.436, 1.887, 10.976], [9.772, 1.103, 6.505], [4.427, 6.464, 13.41], [5.046, 8.304, 6.946], [3.22, 8.6, 8.676], [7.284, 4.551, 9.823], [7.533, 6.168, 9.606], [6.85, 6.189, 6.51], [1.807, 9.139, 9.288], [0.929, 5.877, 7.733], [10.278, 2.436, 5.707], [2.186, 0.842, 11.159], [7.044, 1.832, 7.062], [4.187, 8.236, 21.063], [3.03, 3.062, 22.802], [5.438, 1.298, 19.417], [1.782, 6.554, 24.388], [5.885, 4.808, 24.812], [9.234, 6.48, 19.356], [2.924, 10.054, 20.721], [0.635, 4.805, 24.815], [1.782, 3.056, 24.388], [4.147, 10.077, 19.154], [8.28, 3.056, 22.803], [6.68, 10.069, 19.081], [9.291, 3.168, 19.001], [9.694, 8.304, 23.284], [7.032, 3.056, 24.389], [6.878, 8.389, 20.9], [2.689, 2.995, 20.598], [0.638, 8.305, 24.809], [4.444, 8.308, 23.284], [5.559, 10.058, 22.999], [6.862, 4.747, 20.976], [5.408, 4.776, 19.524], [10.204, 1.273, 17.071], [0.637, 1.307, 24.811], [8.279, 6.559, 22.802], [6.889, 1.325, 20.879], [4.157, 4.869, 21.147], [5.49, 8.38, 19.357], [3.078, 4.81, 24.76], [7.874, 6.568, 20.762], [0.308, 6.553, 22.999], [2.962, 2.404, 13.868], [3.96, 6.384, 19.034], [1.636, 8.561, 20.522], [8.075, 10.085, 20.655], [1.926, 7.129, 16.518], [0.31, 3.057, 22.998], [3.028, 10.056, 22.801], [9.432, 1.424, 21.031], [9.695, 4.804, 23.285], [1.271, 3.154, 19.007], [6.63, 3.078, 19.025], [10.479, 1.46, 19.141], [5.188, 9.598, 10.881], [8.329, 1.31, 24.76], [1.781, 10.055, 24.386], [10.444, 8.135, 19.378], [1.663, 1.084, 20.316], [5.463, 1.551, 17.259], [9.695, 1.307, 23.285], [5.886, 1.306, 24.814], [7.03, 6.557, 24.387], [8.022, 3.07, 20.654], [3.079, 8.306, 24.759], [2.757, 6.555, 20.65], [3.078, 1.308, 24.754], [1.278, 6.542, 19.268], [8.326, 4.808, 24.757], [4.444, 4.808, 23.285], [9.412, 4.703, 21.173], [8.33, 8.307, 24.76], [8.278, 10.058, 22.803], [0.156, 4.86, 19.523], [5.558, 3.057, 23.0], [3.029, 6.557, 22.802], [5.887, 8.309, 24.811], [4.153, 1.31, 21.151], [0.306, 10.056, 22.999], [5.404, 4.63, 17.309], [4.446, 1.306, 23.283], [7.032, 10.057, 24.39], [5.558, 6.559, 22.997], [2.027, 3.85, 14.07], [10.168, 8.034, 17.376], [4.282, 10.027, 15.502], [5.279, 8.062, 17.191], [5.622, 8.691, 13.551], [4.116, 3.044, 19.258], [6.116, 3.077, 16.624], [5.181, 0.812, 13.03], [3.618, 5.059, 13.405], [5.503, 8.851, 15.528], [9.118, 0.093, 15.235], [7.086, 9.707, 15.64], [7.882, 2.977, 16.315], [4.925, 3.04, 12.741], [9.365, 8.307, 21.165], [10.007, 3.394, 16.554], [0.392, 3.292, 14.578], [5.545, 3.197, 14.974], [4.582, 9.789, 12.455], [6.46, 6.551, 19.253], [1.665, 4.764, 20.942], [0.07, 5.293, 17.396], [10.272, 6.412, 15.174], [1.458, 4.053, 12.216], [3.685, 6.137, 16.797], [4.599, 7.019, 14.951]]}, "structure_after_r2SCAN": {"cell_angstrom": [10.5, 10.5, 30.0], "elements": "Si O Si O Si O Si Si O O O Si O Si O O O Si O O O O Si O Si O O O O Si O O O O O O Si Si Si Si Si O O O O O Si O O O O O O O O O Si O O O Si Si O O O Si O Si O O Si Si O O Hf Hf O O Hf O Hf O O O O Hf Hf O Hf O Hf O O Hf O O O O O Hf O Hf O O O O Hf O O O O Hf O O Hf O O Hf Hf O O Hf O Hf Hf O Hf O O O Hf O O O Hf O O O O O O Hf Hf O W O O O O O W O O W Dy O O Dy O Dy O O W O O O O O Dy O", "tags": "01010000111111011111110110011001001011101000011110000010000101001101001012122112212112211222111221112121111122121111221112221212122122122212122211111111111111111111111111", "positions_angstrom": [[3.743, 9.258, 7.283], [8.983, 2.462, 10.557], [0.996, 9.025, 6.441], [2.391, 3.648, 9.511], [5.669, 6.847, 7.449], [3.729, 0.395, 7.496], [1.188, 6.043, 6.122], [9.689, 3.949, 5.89], [10.163, 8.845, 14.268], [3.504, 7.488, 12.415], [2.487, 4.414, 15.592], [8.731, 1.213, 9.334], [1.472, 8.373, 10.653], [1.607, 4.541, 10.623], [6.398, 7.084, 8.874], [8.547, 6.965, 13.4], [2.799, 10.195, 12.218], [7.588, 6.126, 12.435], [0.118, 4.648, 9.994], [9.115, 0.124, 10.487], [8.213, 4.616, 12.245], [9.089, 0.943, 13.176], [3.985, 4.706, 6.243], [5.998, 5.946, 12.832], [0.35, 6.619, 16.518], [5.349, 4.508, 5.318], [6.988, 3.467, 7.151], [6.723, 2.526, 11.63], [0.751, 1.334, 11.668], [10.188, 5.199, 8.556], [9.614, 4.097, 7.518], [9.44, 9.918, 19.054], [8.946, 6.193, 8.841], [3.477, 3.138, 6.482], [2.281, 5.995, 10.702], [4.702, 2.614, 8.563], [7.721, 3.584, 11.072], [10.096, 7.324, 13.817], [3.883, 3.102, 9.891], [4.295, 1.884, 7.179], [9.643, 1.112, 11.719], [2.595, 9.152, 6.134], [4.532, 5.652, 7.494], [8.241, 4.316, 5.185], [0.747, 9.041, 8.052], [4.63, 4.104, 10.835], [1.994, 7.235, 11.673], [7.646, 6.896, 11.029], [0.785, 6.996, 12.714], [8.18, 1.117, 6.147], [0.695, 7.567, 5.775], [9.844, 1.242, 8.156], [0.072, 10.287, 5.953], [0.232, 5.026, 5.304], [1.922, 0.188, 9.702], [2.716, 5.594, 5.718], [6.854, 4.629, 6.0], [5.634, 1.477, 6.367], [7.288, 1.22, 8.558], [3.44, 1.862, 10.965], [9.772, 1.103, 6.505], [4.471, 6.367, 13.273], [5.046, 8.304, 6.946], [3.22, 8.6, 8.676], [7.305, 4.55, 9.829], [7.535, 6.169, 9.603], [6.85, 6.189, 6.51], [1.808, 9.136, 9.281], [0.929, 5.877, 7.733], [10.278, 2.436, 5.707], [2.206, 0.799, 11.168], [7.044, 1.832, 7.062], [4.0, 8.101, 20.871], [2.827, 2.92, 22.597], [5.27, 1.142, 19.2], [1.578, 6.412, 24.183], [5.681, 4.666, 24.607], [9.072, 6.335, 19.147], [2.761, 9.912, 20.52], [0.431, 4.662, 24.61], [1.578, 2.914, 24.183], [3.989, 9.935, 18.95], [8.076, 2.913, 22.598], [6.522, 9.924, 18.881], [9.151, 3.012, 18.808], [9.49, 8.162, 23.079], [6.828, 2.914, 24.184], [6.699, 8.248, 20.71], [2.533, 2.856, 20.384], [0.434, 8.162, 24.604], [4.24, 8.166, 23.079], [5.355, 9.916, 22.794], [6.684, 4.594, 20.776], [5.248, 4.643, 19.336], [10.145, 1.116, 16.905], [0.433, 1.164, 24.606], [8.075, 6.417, 22.597], [6.708, 1.194, 20.661], [3.971, 4.73, 20.935], [5.33, 8.238, 19.179], [2.874, 4.667, 24.555], [7.71, 6.422, 20.553], [0.104, 6.41, 22.794], [2.964, 2.32, 13.803], [3.815, 6.275, 18.844], [1.459, 8.452, 20.297], [7.896, 9.944, 20.449], [1.881, 7.047, 16.439], [0.106, 2.914, 22.793], [2.824, 9.913, 22.596], [9.25, 1.273, 20.836], [9.491, 4.662, 23.08], [1.118, 3.01, 18.8], [6.486, 2.948, 18.797], [10.328, 1.302, 18.973], [5.202, 9.598, 10.765], [8.125, 1.168, 24.555], [1.577, 9.912, 24.18], [10.27, 7.999, 19.182], [1.5, 0.939, 20.119], [5.368, 1.412, 17.06], [9.491, 1.165, 23.08], [5.682, 1.164, 24.609], [6.826, 6.415, 24.182], [7.856, 2.928, 20.445], [2.875, 8.164, 24.554], [2.591, 6.418, 20.454], [2.875, 1.166, 24.548], [1.104, 6.41, 19.111], [8.122, 4.665, 24.552], [4.24, 4.665, 23.08], [9.224, 4.568, 20.97], [8.126, 8.165, 24.555], [8.075, 9.916, 22.598], [-0.002, 4.715, 19.345], [5.354, 2.915, 22.795], [2.825, 6.415, 22.597], [5.683, 8.167, 24.606], [3.976, 1.175, 20.938], [0.102, 9.913, 22.794], [5.303, 4.53, 17.155], [4.243, 1.164, 23.078], [6.829, 9.914, 24.184], [5.354, 6.416, 22.792], [2.009, 3.758, 13.99], [10.052, 7.872, 17.174], [4.293, 9.937, 15.266], [5.208, 7.975, 17.018], [5.721, 8.606, 13.385], [3.965, 2.909, 19.045], [6.06, 2.966, 16.526], [5.26, 0.765, 12.931], [3.637, 4.988, 13.344], [5.508, 8.753, 15.365], [9.16, -0.091, 15.168], [7.108, 9.554, 15.527], [7.828, 2.89, 16.227], [4.935, 2.987, 12.686], [9.179, 8.161, 20.956], [9.958, 3.24, 16.409], [0.39, 3.141, 14.452], [5.54, 3.144, 14.86], [4.653, 9.746, 12.364], [6.305, 6.412, 19.059], [1.496, 4.613, 20.746], [-0.001, 5.153, 17.232], [10.353, 6.247, 14.997], [1.496, 4.013, 12.14], [3.671, 6.077, 16.616], [4.627, 6.967, 14.796]]}, "notes_on_the_results": {"known_limit": "Where our DFT code holds a lanthanide's 4f shell in the core, it uses pslibrary's PAW files with an added f projector. That projector was set by agreement with VASP, so a repeat in VASP isn't wholly independent. "}, "run_times": ["melt and quench of 2 cells with the learned potential PET-MAD, 64 runs (170 atoms): 2,054 to 5,430 s each on 4 vCPUs (AMD EPYC, Intel Xeon).", "r²SCAN relaxation in our DFT code, 128 runs (170 atoms): 115 to 960 s each on 16 vCPUs (AMD EPYC, Intel Xeon).", "HSE06 single point in our DFT code, 4 runs (170 atoms): 704 to 1,156 s each on 16 vCPUs (AMD EPYC, Intel Xeon)."]}